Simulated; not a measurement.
{"material": "amorphous SiO₂/largely crystalline HfO₂ with an oxide layer of 75% Ta and 25% V", "family": "dipole layers between amorphous silica and largely crystalline hafnia", "design": {"dopant": "Ta", "codopant": "V", "share": 25}, "added_cations_1e14_per_cm2": {"Ta": 5.44, "V": 1.81}, "method": "Learned potentials made this structure. NEP89 quenched the two films, and PET-MAD relaxed them, and then, with every mass set to 25 u, melted the middle of the stack at 5000 K, held it at 3200 K for 4.5 ps, cooled it to 1400 K in 9 ps and then to 100 K, and relaxed it. r²SCAN at 500 eV (PAW, Γ point, dipole correction) then relaxed it for up to 12 steps, towards 0.12 eV/Å. Atoms tagged 0 stayed where the potentials put them, and those tagged 2 moved as one body. The undoped stacks' and crystalline oxides' values were calculated beforehand in the DFT code, with the same PAW files. A threshold shift is the vacuum step of a blank, which is the same stack with a layer of HfO₂, less this stack's.", "check_against_measurements": "This method missed its check: for six elements, differences between mean shifts were 0.32 V off, where 0.25 was allowed and predicting no change gives 0.44. That supports a large change's direction, and not its size. The other quantities are unchecked. No measured shift was compared for V.", "limits": "There is no silicon channel, gate metal or fixed charge, and the layer was put at the interface by hand. The potentials have no explicit long-range electrostatics. PET-MAD's energies favour large dipoles more than r²SCAN's do, so it probably exaggerates differences between layers. The slab's free faces can set its gap. The melt's height is fixed by an assumed volume for each oxide, which the added thickness mostly repeats.", "note": "This is one small glass. Its step scatters from glass to glass by 0.6 to 1.2 V, depending on the layer, so only the mean of many is a prediction. A state's shares are as the DFT code divides it among the atoms, and another division would give other shares.", "zero_of_the_shifts": "The blank only adds HfO₂ to HfO₂, which should shift nothing, yet its vacuum step lies 0.26 ± 0.05 V from that of the stack with no layer, for an unknown cause. So the zero of these shifts is unsure by about that much, and those from the blank were mostly more negative than the measured ones. This layer's mean shift is negative from the blank and positive from the stack with no layer, so the calculation doesn't show which way it moves a threshold.", "threshold_shift_of_all_cells_V": {"mean": -0.199, "standard_error": 0.051, "cells": 126, "mean_from_the_stack_with_no_layer": 0.058}, "left_out_of_the_mean_because": "the gap was under 0.2 eV", "r2SCAN": {"vacuum_step_hafnia_less_silica_eV": -3.028, "slab_gap_eV": 0.037, "highest_filled_state_shares": {"O": 0.95, "Si": 0.05, "Hf": 0.0, "Ta": 0.0, "V": 0.0}, "lowest_empty_state_shares": {"O": 0.25, "Si": 0.0, "Hf": 0.0, "Ta": 0.03, "V": 0.71}, "threshold_shift_V": 1.676, "largest_force_left_eV_per_angstrom": 0.269, "dopants": {"Ta": {"effective_coordination_number": 4.83, "oxygen_bond_angstrom": 1.917, "share_of_its_oxygens_on_Si": 0.19, "share_of_its_oxygens_on_Hf": 0.5}, "V": {"effective_coordination_number": 3.77, "oxygen_bond_angstrom": 1.703, "share_of_its_oxygens_on_Si": 0.12, "share_of_its_oxygens_on_Hf": 0.12}}, "Si_O_Si_bridges": 44, "oxygens_on_one_Si": 8, "O_O_bonds": 0}, "structure_from_the_learned_potentials": {"cell_angstrom": [10.5, 10.5, 30.0], "elements": "O O O O Si O O Si O Si O Si O O O O O Si Si O O Si Si Si O Si O O O Si O O O Si Si O O O Si O Si O O Si O Si O O Si O O O O O Si O O O O O O Si O Si Si O O O Si O O Si O O Hf O O O O O Hf O Hf Hf O O O Hf Hf O Hf Hf O O Hf Hf O O O O O O O O O Hf O O Hf Hf O O O O O O O Hf O O O Hf Hf Hf O Hf Hf O O O Hf O O O Hf O O O Hf O Hf O Hf O O O Ta O O Ta O O O O O Ta V O Ta Ta O V Ta O O O O O O O O O", "tags": "1110101011001110101010100111111101010000011100000000000110011100111100011122121222121121222221111111221212212122121121211121112222122112211121221111111111111111111111111111", "positions_angstrom": [[9.881, 6.276, 14.484], [7.614, 8.34, 9.743], [8.197, 4.092, 11.67], [5.884, 2.443, 5.661], [0.352, 1.164, 11.356], [0.564, 1.267, 5.576], [7.084, 1.584, 12.194], [8.22, 1.629, 8.461], [8.498, 5.942, 9.651], [4.704, 5.336, 10.326], [4.979, 0.571, 7.427], [3.121, 4.092, 7.844], [6.424, 9.438, 11.84], [0.268, 7.836, 10.204], [0.598, 8.427, 12.974], [8.508, 2.124, 5.422], [8.83, 8.382, 12.056], [9.2, 8.319, 6.038], [1.405, 7.446, 9.021], [8.0, 7.351, 5.432], [5.793, 0.886, 10.052], [5.835, 0.018, 8.68], [7.387, 8.19, 11.352], [1.862, 1.843, 8.938], [3.276, 1.653, 5.792], [4.199, 7.892, 9.174], [8.4, 2.054, 9.984], [3.62, 4.735, 9.317], [5.892, 8.154, 15.2], [7.284, 8.342, 16.04], [3.665, 7.746, 17.042], [1.386, 5.906, 8.725], [7.012, 6.582, 7.71], [7.524, 5.323, 10.815], [3.934, 6.487, 6.331], [2.728, 8.154, 9.755], [9.583, 1.3, 7.658], [5.411, 6.386, 5.637], [4.66, 1.943, 6.611], [0.157, 7.94, 5.389], [6.974, 6.236, 6.108], [10.303, 10.199, 11.062], [3.131, 1.636, 9.968], [8.308, 2.471, 11.532], [1.915, 0.639, 7.847], [9.534, 1.0, 6.055], [1.792, 3.168, 7.976], [2.84, 7.321, 5.472], [8.152, 7.243, 8.67], [7.395, 0.229, 8.273], [2.162, 9.77, 5.586], [4.149, 7.168, 7.773], [7.429, 4.682, 5.79], [3.195, 5.057, 6.556], [1.643, 8.293, 5.969], [4.471, 0.793, 12.215], [5.003, 6.909, 10.142], [9.048, 9.944, 5.787], [7.467, 2.858, 7.703], [7.083, 6.622, 11.743], [3.136, 3.064, 12.191], [5.975, 0.514, 11.604], [4.41, 3.12, 7.7], [1.981, 0.748, 6.201], [3.173, 1.57, 11.592], [0.608, 1.906, 9.949], [5.156, 9.151, 9.048], [1.767, 0.941, 12.132], [7.337, 3.072, 6.095], [9.196, 7.953, 7.641], [1.437, 8.235, 7.566], [10.328, 8.662, 11.504], [5.75, 8.674, 19.006], [0.552, 8.648, 20.901], [2.23, 0.52, 24.183], [0.478, 6.919, 24.607], [3.962, 6.158, 14.574], [2.234, 9.767, 22.599], [8.922, 0.915, 14.897], [5.731, 9.774, 22.595], [9.229, 0.522, 24.181], [5.731, 7.248, 22.796], [9.208, 9.862, 20.536], [5.73, 0.524, 24.179], [7.481, 8.634, 20.931], [7.677, 0.645, 20.346], [5.73, 1.998, 22.789], [7.332, 2.292, 19.184], [7.482, 8.361, 23.079], [7.481, 4.479, 24.552], [5.73, 5.774, 24.184], [0.482, 3.107, 23.081], [3.982, 4.478, 24.556], [0.529, 3.367, 20.952], [7.5, 7.328, 19.134], [3.86, 1.881, 15.614], [5.694, 1.01, 18.935], [3.92, 3.432, 20.899], [0.454, 5.929, 20.794], [10.008, 3.246, 14.89], [0.48, 4.477, 24.552], [9.231, 7.242, 22.786], [0.221, 0.726, 20.304], [7.484, 6.921, 24.606], [9.304, 6.109, 18.924], [7.481, 3.111, 23.078], [2.23, 7.24, 22.793], [2.223, 6.449, 19.035], [3.979, 8.359, 23.083], [9.234, 4.741, 20.485], [7.481, 9.729, 24.554], [0.479, 9.726, 24.55], [7.521, 5.909, 20.67], [2.231, 1.99, 22.791], [0.219, 1.768, 17.348], [7.494, 3.402, 20.951], [3.978, 6.92, 24.611], [5.749, 4.858, 20.524], [9.232, 1.993, 22.791], [7.535, 7.226, 17.109], [5.764, 3.52, 19.061], [2.25, 4.921, 20.527], [3.98, 3.11, 23.081], [4.112, 7.333, 19.178], [0.804, 7.685, 16.231], [2.234, 10.096, 20.435], [2.23, 5.77, 24.184], [5.73, 4.526, 22.597], [3.98, 1.67, 24.607], [3.982, 9.728, 24.556], [4.049, 2.212, 19.225], [7.479, 1.671, 24.604], [9.228, 9.77, 22.596], [5.722, 6.184, 18.917], [5.762, 10.068, 20.406], [9.231, 4.52, 22.595], [0.48, 1.668, 24.61], [9.312, 3.14, 19.116], [0.397, 7.321, 19.277], [3.781, 8.638, 20.746], [9.23, 5.773, 24.178], [3.956, 2.679, 17.297], [0.481, 8.356, 23.078], [2.233, 4.519, 22.6], [7.633, 2.21, 17.164], [4.232, 5.367, 11.895], [10.306, 8.097, 14.68], [7.218, 9.822, 16.758], [3.994, 0.623, 20.718], [0.652, 2.339, 19.214], [1.602, 4.869, 13.715], [2.019, 3.642, 18.964], [4.366, 3.533, 14.544], [5.699, 1.15, 15.091], [1.92, 1.952, 14.932], [2.143, 9.155, 16.645], [4.224, 7.602, 15.342], [1.8, 9.042, 18.562], [3.419, 4.521, 13.336], [7.342, 0.96, 15.883], [6.162, 4.627, 10.245], [0.305, 4.799, 14.916], [0.221, 1.537, 15.522], [2.248, 1.161, 19.088], [3.076, 8.672, 14.782], [4.015, 5.966, 20.745], [9.74, 2.011, 12.191], [3.183, 0.14, 16.575], [0.64, 10.025, 15.538], [8.523, 8.561, 14.985], [9.249, 8.665, 18.959], [0.916, 4.937, 16.363]]}, "structure_after_r2SCAN": {"cell_angstrom": [10.5, 10.5, 30.0], "elements": "O O O O Si O O Si O Si O Si O O O O O Si Si O O Si Si Si O Si O O O Si O O O Si Si O O O Si O Si O O Si O Si O O Si O O O O O Si O O O O O O Si O Si Si O O O Si O O Si O O Hf O O O O O Hf O Hf Hf O O O Hf Hf O Hf Hf O O Hf Hf O O O O O O O O O Hf O O Hf Hf O O O O O O O Hf O O O Hf Hf Hf O Hf Hf O O O Hf O O O Hf O O O Hf O Hf O Hf O O O Ta O O Ta O O O O O Ta V O Ta Ta O V Ta O O O O O O O O O", "tags": "1110101011001110101010100111111101010000011100000000000110011100111100011122121222121121222221111111221212212122121121211121112222122112211121221111111111111111111111111111", "positions_angstrom": [[10.396, 6.264, 14.787], [7.624, 8.337, 9.746], [8.147, 4.096, 11.659], [5.884, 2.443, 5.661], [0.329, 1.164, 11.372], [0.564, 1.267, 5.576], [7.112, 1.567, 12.19], [8.22, 1.629, 8.461], [8.55, 5.959, 9.648], [4.765, 5.319, 10.242], [4.979, 0.571, 7.427], [3.121, 4.092, 7.844], [6.472, 9.423, 11.854], [0.32, 7.932, 10.245], [0.632, 8.431, 13.037], [8.508, 2.124, 5.422], [8.845, 8.256, 12.066], [9.2, 8.319, 6.038], [1.423, 7.497, 9.043], [8.0, 7.351, 5.432], [5.783, 0.865, 10.07], [5.835, 0.018, 8.68], [7.409, 8.157, 11.346], [1.862, 1.843, 8.938], [3.276, 1.653, 5.792], [4.2, 7.911, 9.162], [8.41, 2.05, 9.982], [3.623, 4.705, 9.324], [6.183, 8.114, 15.044], [7.542, 8.278, 15.935], [4.124, 7.588, 16.962], [1.404, 5.954, 8.82], [7.012, 6.582, 7.71], [7.54, 5.323, 10.761], [3.934, 6.487, 6.331], [2.749, 8.25, 9.736], [9.583, 1.3, 7.658], [5.411, 6.386, 5.637], [4.66, 1.943, 6.611], [0.157, 7.94, 5.389], [6.974, 6.236, 6.108], [10.172, 10.223, 11.236], [3.131, 1.586, 9.96], [8.313, 2.484, 11.518], [1.915, 0.639, 7.847], [9.534, 1.0, 6.055], [1.792, 3.168, 7.976], [2.84, 7.321, 5.472], [8.152, 7.243, 8.67], [7.395, 0.229, 8.273], [2.162, 9.77, 5.586], [4.149, 7.168, 7.773], [7.429, 4.682, 5.79], [3.195, 5.057, 6.556], [1.643, 8.293, 5.969], [4.482, 0.734, 12.234], [4.951, 6.91, 10.153], [9.048, 9.944, 5.787], [7.467, 2.858, 7.703], [7.049, 6.593, 11.702], [3.156, 2.994, 12.147], [6.003, 0.486, 11.612], [4.41, 3.12, 7.7], [1.981, 0.748, 6.201], [3.176, 1.488, 11.574], [0.606, 1.849, 9.946], [5.21, 9.126, 9.032], [1.758, 0.894, 12.125], [7.337, 3.072, 6.095], [9.196, 7.953, 7.641], [1.437, 8.235, 7.566], [10.323, 8.659, 11.572], [6.084, 8.672, 18.891], [0.908, 8.608, 20.713], [2.586, 0.518, 24.045], [0.834, 6.917, 24.469], [4.451, 5.861, 14.639], [2.59, 9.765, 22.46], [9.386, 0.782, 14.768], [6.087, 9.772, 22.457], [9.586, 0.519, 24.043], [6.087, 7.245, 22.658], [9.59, 9.806, 20.388], [6.086, 0.522, 24.041], [7.851, 8.615, 20.798], [8.088, 0.616, 20.144], [6.086, 1.995, 22.651], [7.691, 2.274, 19.015], [7.838, 8.359, 22.941], [7.837, 4.477, 24.414], [6.086, 5.772, 24.046], [0.838, 3.104, 22.943], [4.338, 4.476, 24.417], [0.888, 3.343, 20.822], [7.827, 7.293, 19.007], [4.295, 1.695, 15.441], [6.066, 0.997, 18.811], [4.296, 3.412, 20.766], [0.785, 5.894, 20.562], [10.468, 3.21, 15.068], [0.837, 4.474, 24.414], [9.587, 7.24, 22.648], [0.603, 0.691, 20.212], [7.84, 6.919, 24.468], [9.616, 6.07, 18.736], [7.838, 3.109, 22.94], [2.587, 7.238, 22.655], [2.596, 6.362, 18.897], [4.336, 8.357, 22.945], [9.586, 4.725, 20.319], [7.837, 9.727, 24.416], [0.835, 9.724, 24.411], [7.879, 5.882, 20.537], [2.587, 1.988, 22.653], [0.604, 1.594, 17.281], [7.84, 3.371, 20.801], [4.335, 6.917, 24.473], [6.085, 4.825, 20.382], [9.588, 1.991, 22.653], [7.756, 7.144, 16.992], [6.12, 3.507, 18.894], [2.587, 4.89, 20.374], [4.336, 3.108, 22.942], [4.418, 7.334, 19.138], [0.973, 7.764, 16.699], [2.626, 10.064, 20.33], [2.586, 5.768, 24.046], [6.086, 4.523, 22.459], [4.336, 1.668, 24.469], [4.338, 9.726, 24.418], [4.404, 2.179, 19.076], [7.836, 1.669, 24.466], [9.584, 9.768, 22.458], [6.038, 6.184, 18.845], [6.147, 10.058, 20.274], [9.588, 4.517, 22.457], [0.837, 1.666, 24.472], [9.689, 3.112, 18.96], [0.741, 7.279, 18.962], [4.205, 8.626, 20.732], [9.586, 5.77, 24.04], [4.354, 2.517, 17.11], [0.838, 8.354, 22.94], [2.589, 4.516, 22.462], [7.983, 2.14, 16.992], [4.461, 5.249, 11.861], [10.65, 8.129, 14.846], [7.561, 9.758, 16.65], [4.379, 0.611, 20.579], [1.019, 2.272, 19.108], [1.983, 4.83, 13.843], [2.418, 3.55, 18.846], [4.792, 3.28, 14.316], [6.143, 0.977, 14.903], [2.329, 1.805, 14.842], [2.612, 8.971, 16.605], [4.584, 7.37, 15.254], [2.522, 8.929, 18.574], [3.739, 4.35, 13.281], [7.767, 0.863, 15.727], [6.227, 4.652, 10.067], [0.79, 4.768, 15.101], [0.628, 1.435, 15.45], [2.619, 1.098, 18.962], [3.16, 8.227, 14.782], [4.345, 5.942, 20.662], [9.766, 2.103, 12.178], [3.654, -0.063, 16.392], [1.076, 9.877, 15.508], [8.844, 8.461, 14.937], [9.582, 8.64, 18.794], [1.508, 4.903, 16.501]]}, "run_times": ["melt and quench of 2 cells with the learned potential PET-MAD, 64 runs (172 atoms): 2,149 to 5,078 s each on 4 vCPUs (AMD EPYC, Intel Xeon).", "r²SCAN relaxation, 128 runs (172 atoms): 144 to 738 s each on 16 vCPUs (AMD EPYC, Intel Xeon).", "HSE06 single point, 4 runs (172 atoms): 580 to 1,245 s each on 16 vCPUs (AMD EPYC, Intel Xeon)."]}